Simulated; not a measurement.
{"series": "Exchange of hydroxide, oxide or water for HF, to give Nb(V) with 1 × fluoride, at a net charge of q", "what_changes": "the net charge q, by protons", "about": "These values are gathered from the members' own records, and the series may have further members that aren't given here. A pair of members is compared in the methods that have both. The methods disagree on it if two put it in opposite orders, each by more than any stated margin, and it's otherwise too close to tell if one is within that margin. Signs are counted likewise. A percentage is null where the mean size is within the margin. Agreement between methods doesn't show that they're right.", "quantities": [{"quantity": "log₁₀ K of exchange, with 12 outer waters", "methods_and_checks": ["Single points in def2-TZVPD and SMD water, with any CCSD(T) in a local approximation (DLPNO) and near its basis limit, on B3LYP-D4's structures and vibrations of the lowest forms that a learned potential proposed, at 25 °C. Any CCSD(T) has ωB97M-V's outer waters. All methods share their arrangements, which scatter by about 6 kJ/mol a solute, so small differences between members may be chance. We found too few measured constants of this sort to check it. As a rough guide, this is the check of our binding constants. Against 553 binding constants that were measured, or follow from measured constants, ωB97M-V's values with 12 outer waters were 2.5 powers of ten off on average (50% of their mean size), with a mean error of +1.8.", "The local approximation can err more for a metal's oxo ions than for other species. On seven such reactions it was within 0.04 eV of canonical CCSD(T) for four, and off by 1.0, 2.2 and 2.3 powers of ten for the rest, the last being for HMnO₄'s pKa with no outer waters, which it puts at −2.0 against the canonical −4.3 (about 50% off)."], "members": [{"member": "q = 0", "note": "[NbO(OH)₃(H₂O)₂] + HF ⇌ [NbOF(OH)₂(H₂O)₂] + H₂O.", "ωB97M-V": 7.4, "PBE0-D3(BJ)": 7.1, "r²SCAN-D4": 6.3, "CCSD(T)": 6.8}, {"member": "q = −1", "note": "[NbO(OH)₄(H₂O)]⁻ + HF ⇌ [NbOF(OH)₃(H₂O)]⁻ + H₂O.", "ωB97M-V": 5.7, "PBE0-D3(BJ)": 5.2, "r²SCAN-D4": 3.7, "CCSD(T)": 5.4}], "agreement": {"margin": 0.5, "all methods": {"on_each_member's_sign": {"agree": 2, "disagree": 0}, "on_each_pair's_order": {"agree": 1, "disagree": 0}}, "PBE0-D3(BJ) against ωB97M-V": {"on_each_member's_sign": {"agree": 2, "disagree": 0}, "on_each_pair's_order": {"agree": 1, "disagree": 0}, "mean_difference": -0.4, "mean_absolute_difference_as_percent_of_the_mean_size": 6.1, "mean_absolute_difference_in_changes_between_members_as_percent_of_their_mean_size": 11.8}, "r²SCAN-D4 against ωB97M-V": {"on_each_member's_sign": {"agree": 2, "disagree": 0}, "on_each_pair's_order": {"agree": 1, "disagree": 0}, "mean_difference": -1.55, "mean_absolute_difference_as_percent_of_the_mean_size": 23.7, "mean_absolute_difference_in_changes_between_members_as_percent_of_their_mean_size": 52.9}, "CCSD(T) against ωB97M-V": {"on_each_member's_sign": {"agree": 2, "disagree": 0}, "on_each_pair's_order": {"agree": 1, "disagree": 0}, "mean_difference": -0.45, "mean_absolute_difference_as_percent_of_the_mean_size": 6.9, "mean_absolute_difference_in_changes_between_members_as_percent_of_their_mean_size": 17.6}}}, {"quantity": "log₁₀ K of exchange, with no outer waters", "methods_and_checks": ["Single points in def2-TZVPD and SMD water, with any CCSD(T) in a local approximation (DLPNO) and near its basis limit, on B3LYP-D4's structures and vibrations of the lowest forms that a learned potential proposed, at 25 °C. Each species' form was chosen by ωB97M-V, allowing for outer waters, and so needn't be its lowest without them, or in another method. We found too few measured constants of this sort to check it. As a rough guide, this is the check of our binding constants. Against 553 binding constants that were measured, or follow from measured constants, ωB97M-V's values with no outer waters were 9.3 powers of ten off on average (185% of their mean size), with a mean error of +9.3.", "The local approximation can err more for a metal's oxo ions than for other species. On seven such reactions it was within 0.04 eV of canonical CCSD(T) for four, and off by 1.0, 2.2 and 2.3 powers of ten for the rest, the last being for HMnO₄'s pKa with no outer waters, which it puts at −2.0 against the canonical −4.3 (about 50% off)."], "members": [{"member": "q = 0", "note": "[NbO(OH)₃(H₂O)₂] + HF ⇌ [NbOF(OH)₂(H₂O)₂] + H₂O.", "ωB97M-V": 9.9, "PBE0-D3(BJ)": 9.5, "r²SCAN-D4": 10.1, "LC-ωPBE-D3(BJ)": 10.3, "CCSD(T)": 9.3}, {"member": "q = −1", "note": "[NbO(OH)₄(H₂O)]⁻ + HF ⇌ [NbOF(OH)₃(H₂O)]⁻ + H₂O.", "ωB97M-V": 11.6, "PBE0-D3(BJ)": 11.3, "r²SCAN-D4": 12.0, "LC-ωPBE-D3(BJ)": 12.0, "CCSD(T)": 11.2}], "agreement": {"margin": 0.5, "all methods": {"on_each_member's_sign": {"agree": 2, "disagree": 0}, "on_each_pair's_order": {"agree": 1, "disagree": 0}}, "PBE0-D3(BJ) against ωB97M-V": {"on_each_member's_sign": {"agree": 2, "disagree": 0}, "on_each_pair's_order": {"agree": 1, "disagree": 0}, "mean_difference": -0.35, "mean_absolute_difference_as_percent_of_the_mean_size": 3.3, "mean_absolute_difference_in_changes_between_members_as_percent_of_their_mean_size": 5.9}, "r²SCAN-D4 against ωB97M-V": {"on_each_member's_sign": {"agree": 2, "disagree": 0}, "on_each_pair's_order": {"agree": 1, "disagree": 0}, "mean_difference": 0.3, "mean_absolute_difference_as_percent_of_the_mean_size": 2.8, "mean_absolute_difference_in_changes_between_members_as_percent_of_their_mean_size": 11.8}, "LC-ωPBE-D3(BJ) against ωB97M-V": {"on_each_member's_sign": {"agree": 2, "disagree": 0}, "on_each_pair's_order": {"agree": 1, "disagree": 0}, "mean_difference": 0.4, "mean_absolute_difference_as_percent_of_the_mean_size": 3.7, "mean_absolute_difference_in_changes_between_members_as_percent_of_their_mean_size": 0.0}, "CCSD(T) against ωB97M-V": {"on_each_member's_sign": {"agree": 2, "disagree": 0}, "on_each_pair's_order": {"agree": 1, "disagree": 0}, "mean_difference": -0.5, "mean_absolute_difference_as_percent_of_the_mean_size": 4.7, "mean_absolute_difference_in_changes_between_members_as_percent_of_their_mean_size": 11.8}}}, {"quantity": "the product's shortest bond from the centre to that ligand, in Å", "methods_and_checks": ["B3LYP-D4 in C-PCM water, with no outer waters. Each species' form was chosen by ωB97M-V, allowing for outer waters, and so needn't be its lowest without them, or in another method."], "members": [{"member": "q = 0", "note": "In [NbOF(OH)₂(H₂O)₂].", "B3LYP-D4": 1.968}, {"member": "q = −1", "note": "In [NbOF(OH)₃(H₂O)]⁻.", "B3LYP-D4": 1.999}]}]}